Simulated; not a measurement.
{"formula": "NaI", "space_group": "Fm-3m", "property": "the thermal expansion, the Grüneisen parameter, and the volume and bulk modulus when warm", "method": {"name": "quasi-harmonic phonons, starting from the crystal as relaxed in r²SCAN+rVV10", "program": "The DFT code; the learned potential PET-OMAD; the learned potential PET-MAD; the learned potential PET-OMat", "settings": {"functional": "r2SCAN", "axes": false}, "run_in": "r²SCAN+rVV10", "by_quantity": ["bulk modulus: r²SCAN+rVV10, Reuss's bound at 300 K", "Grüneisen parameter, linear thermal expansion: r²SCAN+rVV10, quasi-harmonic to first order, at 300 K", "heat capacity: r²SCAN+rVV10, quasi-harmonic to first order, at constant pressure, with the electrons' part, if any, at 300 K"], "in_general": "Phonons at a few wavevectors are calculated with the crystal pulled and pushed, after relaxing it in the chosen functional. Grüneisen's relation gives the expansion, at the volume of 0 K. Further anharmonicity and magnetic disorder are left out. For 50 simple crystals at 300 K, PBEsol and r²SCAN were typically 5–10% off measurement, and one time in ten a quarter off (Adachi, 2009; Corruccini and Gniewek, 1961; others). The DFT code gives the forces and stresses. Our own scripts take the compliance and the phonons by finite differences, and sum over the modes. Learned potentials, on structures that they relaxed, usually guide the choice of wavevectors and swelling.", "caveats": ["Learned potentials only chose its wavevectors and screened its stability.", "Here the full approximation takes each frequency as a straight line in the strain. In our test on seven cubic crystals, a fifth to a third of its rise over the first-order value came from that simplification.", "This first-order formula was chosen here over the full quasi-harmonic one because it matched measured expansions better, and this crystal may have been among those compared."]}, "caution": "Some of these results are doubtful; see the notes after them.", "values": {"mean_linear_thermal_expansion_at_300_K_by_r²SCAN+rVV10_in_10⁻⁶/K": 37.5, "mean_linear_thermal_expansion_from_300_to_1000_K_by_r²SCAN+rVV10_in_10⁻⁶/K": null, "mean_Grüneisen_parameter_at_300_K_by_r²SCAN+rVV10": 1.67, "thermal_pressure_coefficient_at_300_K_by_r²SCAN+rVV10_in_MPa/K": 2.06, "Reuss_bulk_modulus_at_300_K_by_r²SCAN+rVV10_in_GPa": "16.3 (and 18.9 at 0 K without vibrations)", "heat_capacity_at_constant_pressure_at_300_K_by_r²SCAN+rVV10_in_J/(K·mol_of_atoms)": 25.8, "volume_at_300_K_with_vibrations_by_r²SCAN+rVV10_in_Å³_per_atom": "33.9 (and 32.72 without them)", "mean_linear_thermal_expansion_at_300_K_in_the_full_quasi-harmonic_approximation_by_r²SCAN+rVV10_in_10⁻⁶/K": null, "share_of_the_positive_part_of_the_expansion_at_300_K_that_modes_with_a_negative_Grüneisen_parameter_cancel_by_r²SCAN+rVV10_in_%": 0}, "structure": {"cell": {"a": 6.397}, "sites": [["Na", "4a", 0, 0, 0], ["I", "4b", 0.5, 0.5, 0.5]], "relaxed_in": "r²SCAN+rVV10", "starting_structure": "a measured one from the Crystallography Open Database"}, "notes_on_the_results": {"notes": ["Thermal expansion, quasi-harmonic to first order, in the DFT code with r²SCAN+rVV10. The phonons are frozen waves at 5 special wavevectors, in supercells of up to 8 atoms, with the crystal pulled and pushed by up to 0.8%. The wavevectors were chosen by the learned potentials PET-OMAD and PET-MAD, which give 46.5 and 39.1 × 10⁻⁶/K for the mean coefficient, on structures that the potentials relaxed and DFT didn't. In our tests such a set typically missed a denser one's mean coefficient by 1%, and one time in ten by 4%.", "At 300 K the mean linear coefficient is 37.5 × 10⁻⁶/K. The mean coefficient is 31.4 at 100 K, 36.5 at 200 K, 37.9 at 400 K and 38.1 at 500 K. By 700 K its mean length has changed by over 1.7%, beyond which this first-order theory isn't trusted. At face value, and if the crystal stays solid, it gives 38.3 at 700 K, 38.3 at 1000 K, 38.4 at 1300 K and an average of 38.2 from 300 to 1000 K, which isn't counted as a result. The modes and the stiffness are kept as at 0 K, so a real crystal's coefficient usually rises further when hot.", "At 300 K the coefficient is the mean Grüneisen parameter, 1.67, times the heat capacity, 1.23 J/(K cm³), over three times the bulk modulus, 18.3 GPa by Reuss's bound, all at the volume that zero-point motion gives at 0 K. The first two multiply to the thermal pressure coefficient, by which the pressure rises at fixed volume: 2.06 MPa/K. The full quasi-harmonic approximation, which lets the crystal soften as it swells, gives 49.3 × 10⁻⁶/K, which differs by over 15%, and so isn't counted as a result. In our test on alkali halides it was, in PBEsol, 30 to 60% above measurement, and in r²SCAN 10 to 25%, while the first-order value was within 10% in both. Here the full approximation takes each frequency as a straight line in the strain. In our test on seven cubic crystals, a fifth to a third of its rise over the first-order value came from that simplification.", "The lower half of the modes, at 56 cm⁻¹ on average and with 92% of their kinetic energy on I, have a Grüneisen parameter of 1.21, and add 13.7 × 10⁻⁶/K to the mean coefficient. For the upper half (134 cm⁻¹, 92% on Na) those are 2.15 and 23.8. In our test, a finer set of wavevectors typically moved such a parameter by under 0.1, but by up to 0.4, and a frequency by up to 6%. No mode at these wavevectors has a negative Grüneisen parameter.", "Zero-point motion changes the static crystal's volume by +0.86%, and warming to 300 K by a further +2.71%, which makes 33.90 Å³ per atom. That takes the bulk modulus from the static crystal's 18.9 GPa to 16.3. The heat capacity at 300 K is 24.4 J/(K·mol of atoms) at constant volume, and 25.8 at constant pressure.", "The calculated modes' frequencies follow, in cm⁻¹ at the volume of 0 K, with each one's Grüneisen parameter under an even pressure in brackets. At q = (1/4, 1/4, 1/4), which stands for 12.5% of the zone: 2 × 38 (2.15), 57 (1.51), 2 × 122 (2.42), 177 (1.18). At q = (1/2, 0, 0), which stands for 12.5% of the zone: 2 × 32 (0.19), 70 (1.99), 2 × 126 (2.53), 148 (1.41). At q = (3/4, 1/4, 1/4), which stands for 37.5% of the zone: 49 (1.29), 61 (1.30), 68 (0.92), 124 (2.45), 127 (2.43), 148 (1.73). At q = (1/2, 1/2, 0), which stands for 25.0% of the zone: 47 (0.14), 56 (2.29), 75 (1.70), 118 (2.28), 129 (2.50), 157 (1.35). At W, which stands for 12.5% of the zone: 2 × 55 (0.07), 66 (1.88), 132 (1.88), 2 × 132 (2.53). Here q is in the reciprocal axes of the conventional cell.", "In DFT the crystal is stable at the wavevectors that were calculated, near the volume that zero-point motion gives it, and hasn't been tested elsewhere. It is stable throughout the zone in the learned potentials PET-OMAD, PET-MAD and PET-OMat, on structures that the potentials relaxed and DFT didn't. Left out are defects, melting and other changes of phase, and any anharmonicity beyond the modes' shift with strain."], "on_the_method": {"caveats": ["The wavevectors were chosen by the learned potentials PET-OMAD and PET-MAD, which give 46.5 and 39.1 × 10⁻⁶/K for the mean coefficient, on structures that the potentials relaxed and DFT didn't. In our tests such a set typically missed a denser one's mean coefficient by 1%, and one time in ten by 4%.", "The full quasi-harmonic approximation, which lets the crystal soften as it swells and here, as a simplification, takes each frequency as a straight line in the strain, gives 49.3 × 10⁻⁶/K, which differs by over 15%, and so isn't counted as a result. In our test on alkali halides it was, in PBEsol, 30 to 60% above measurement, and in r²SCAN 10 to 25%, while the first-order value was within 10% in both.", "For the upper half (134 cm⁻¹, 92% on Na) those are 2.15 and 23.8. In our test, a finer set of wavevectors typically moved such a parameter by under 0.1, but by up to 0.4, and a frequency by up to 6%."]}}, "run_times": {"this_calculation": ["The learned potential PET-OMAD, relaxation, and quasi-harmonic phonons in supercells (2-atom unit cell): 32 s on 4 vCPUs (AMD EPYC).", "The learned potential PET-MAD, relaxation, and quasi-harmonic phonons in supercells (2-atom unit cell): 36 s on 4 vCPUs (AMD EPYC).", "The learned potential PET-OMat, relaxation, and quasi-harmonic phonons in supercells (2-atom unit cell): 34 s on 4 vCPUs (AMD EPYC).", "r²SCAN+rVV10 single point, 18 runs: from 5 s (2 atoms, 7×7×7 k-mesh) to 4.5 min (8 atoms, 45 k-points) on 4 vCPUs (Intel Xeon), summing to 40 min.", "Together these used 2.8 vCPU-hours."]}}